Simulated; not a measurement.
{"formula": "Al2BiSb", "space_group": "I-42d", "property": "point defect", "of": {"defect": "Al vacancy"}, "method": {"name": "r²SCAN+rVV10 supercell at one k-point, searched from several starting structures in PBEsol, corrected for its size, and set against HSE06's band edges", "program": "VASP 6.6.1, with our DFT code for the band edges and the permittivity, and pydefect 0.10.1 for the correction"}, "notes": ["Charges from +1 to −3 were calculated, in a supercell of 48 atoms whose images lie 11.7 Å apart. There, at one mean-value k-point, away from Γ, VASP relaxed 20 defect structures with PBEsol, and then, with r²SCAN+rVV10, the best at each charge that the defect held. A relaxation stops, often at its first step in the second functional, once it is predicted to gain under 4 meV more in the first or 8 meV in the second, and that gain is counted. One that runs out of steps may have up to 50 meV left. The size correction (after Kumagai and Oba) uses a static permittivity of 13.4.", "At a charge of −1 or above, the vacancy's holes can bond the anions around it in many ways. So further starting structures brought those anions together, or moved one towards the empty site. The most promising new structures, if any, were also relaxed in r²SCAN+rVV10, and count where it finds them clearly lower. A still lower one isn't ruled out.", "The remaining notes are on the crystal's structure and ground state.", "The ground state's two gaps alone don't show whether spin–orbit coupling has inverted the bands.", "Without spin–orbit coupling, the gap in r²SCAN+rVV10 of a compound of Pb, Bi or Po can be far wider than the real one, as it is in PbTe and Bi₂Te₃.", "With spin–orbit coupling a gap in r²SCAN+rVV10 is usually too narrow, unless the bands are inverted, so it needn't be nearer the real one than the gap without."], "caution": "Some of these results are doubtful; see the notes after them.", "values": {"host_band_gap_eV": 1.26, "stable_charges": [1, -1, -2, -3], "further_charges_may_be_stable": true, "transition_levels": [{"charges": "+1/-1", "above_valence_band_eV": null, "below_conduction_band_eV": null}, {"charges": "-1/-2", "above_valence_band_eV": 0.41, "below_conduction_band_eV": 0.85}, {"charges": "-2/-3", "above_valence_band_eV": 0.73, "below_conduction_band_eV": 0.54}], "formation_energy_with_fermi_level_at_valence_band_top_eV": {"+1": null, "-1": 2.85, "-2": 3.26, "-3": 3.98}, "formation_energy_with_fermi_level_in_mid_gap_eV": 1.99, "growth_for_these_energies": {"favours_the_defect": "most", "chemical_potentials_from_elements_at_0_K_eV": {"Al": 0.0}, "in_equilibrium_with": ["the phases into which the crystal would decompose, in its place", "elemental Al"]}, "unpaired_electrons": {"+1": 0, "-1": 0, "-2": 1, "-3": 0}}, "structure": {"cell": {"a": 6.247, "c": 12.489}, "sites": [["Al", "8d", 0.2591, 0.25, 0.125], ["Bi", "4a", 0, 0, 0], ["Sb", "4b", 0, 0, 0.5]], "relaxed_in": "r²SCAN+rVV10", "starting_structure": "a calculated one from the Alexandria database"}, "ground_state": {"method": "r²SCAN+rVV10", "program": "our DFT code", "energy_above_hull_meV_per_atom": 14, "magnetic_order": "none"}, "notes_on_the_results": {"notes": ["Aligned by the mean electrostatic potential, HSE06's valence-band top lies 0.19 eV below r²SCAN+rVV10's, and its conduction-band bottom 0.01 eV below r²SCAN+rVV10's, whose gap is 1.08 eV with the supercell's settings. These values leave out spin–orbit coupling, which narrows the ground state's gap by 0.39 eV. Unless it is said below, a deep level stays put while those edges move, so its depth changes by that edge's shift.", "At a charge of −1 and −2 the hole has a wide orbital made of the band's own states, so that hole's energy is counted from the valence-band top, and moves with it from r²SCAN to HSE06.", "At a charge of −3, its 2 nearest Sb (at first 2.67 Å away) move about 0.25 Å inwards, and its 2 nearest Bi (at first 2.74 Å away) move about 0.4 Å inwards. At a charge of −2, with one unpaired electron and 45% of the atoms' spin on one Sb and two Bi, its 2 nearest Sb (at first 2.67 Å away) move about 0.2 Å inwards, and its 2 nearest Bi (at first 2.74 Å away) move about 0.4 Å inwards. At a charge of −1, its 2 nearest Sb (at first 2.67 Å away) move about 0.2 Å inwards, and its 2 nearest Bi (at first 2.74 Å away) move about 0.35 Å inwards. At a charge of +1, one Bi atom nearby moves 2.2 Å, into the empty site, and then has 2 Sb at 2.98 to 3.03 Å, 1 Bi at 3.08 Å and 1 Al at 3.63 Å.", "These energies put the crystal 14 meV per atom above its competing phases of other formulas, which is within the functional's error, so it is taken as level with them, which narrows the chemical potentials' range or fixes them.", "The following capture's numbers are only for information, and aren't settled, since a carrier has a wide orbital, which so small a cell confines. At a charge of −3 the defect can capture a hole from the valence-band top, which frees 0.73 eV. The atoms then move, by 1.9 amu^½ Å in mass-weighted distance, and give 0.06 eV to phonons, so the emission peaks at 0.67 eV. They relax too little within the cell for the phonons' energy to be told from noise, but by a classical estimate the band is 0.13 eV wide at half its height at 300 K. As it came, that energy is 26 meV, for a Huang–Rhys factor of 2.3, which is only for information. The two states' parabolas cross 1.8 eV up, which is the classical barrier to capture without light. Any error in HSE06's gap passes into these energies.", "These numbers aren't settled, and are only for information. With the Fermi level at the valence-band top, the formation energy came out at 2.37 eV at a charge of +1. Counted from the valence-band top, the runs put the level (+1/−1) at 0.23 eV.", "The energy at a charge of +1 and the levels beside it aren't settled, since they turn on whether one of its orbitals shifts with a band edge from r²SCAN to HSE06. No charge more positive than +1 was calculated, though one was stable low in the gap for most such vacancies that we took further, so a level may be missing. At a charge of +1 it has in effect become Bi on Al's site beside a vacancy of Bi. No barrier to that change was calculated, so a plain vacancy may persist, with other levels. Only the nearest neighbours are listed, so longer bonds may be left out."], "on_the_method": {"known_error": "This sort of defect wasn't checked systematically, but donors' levels deeper than 0.1 eV were 0.4 eV from measured ones on average, and anion vacancies' 0.6 eV; formation energies were 0.5 eV off for Schottky and Frenkel pairs, nearly all in halides, and a like calculation of neutral oxygen vacancies was 0.8 eV off."}}, "run_times": {"this_property": ["Our DFT code, r²SCAN single point, 2 runs (8 atoms): 5 s (36 k-points) and 8 s (147 k-points) on 4 vCPUs (AMD EPYC).", "Our DFT code, r²SCAN single point with band energies, 2 runs (8 atoms, 36 k-points): 6 s (bands at 14 k-points) and 10 s (bands at 49 k-points) on 4 vCPUs (AMD EPYC).", "Our DFT code, HSE06 single point with band energies (8 atoms, 75 k-points, bands at 3 k-points): 60 s on 16 vCPUs (AMD EPYC).", "Our DFT code, r²SCAN single point with band energies (8 atoms, 75 k-points, bands at 4 k-points): 6 s on 4 vCPUs (AMD EPYC).", "Our DFT code, r²SCAN DFPT Γ-point phonons, permittivity and Born charges with their ground state (8 atoms, 5×5×5 k-mesh, 9×9×9 k-mesh for the density and further k-points of its own for the field's response): 75 s on 16 vCPUs (AMD EPYC).", "pydefect, finite-size charge corrections, 24 runs: 2 to 4 s each on 4 vCPUs, summing to 57 s.", "Its runs, timed or not, include those on the perfect crystal, and any on an element, but not those behind its hull of competing phases."]}}